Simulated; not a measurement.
{"formula": "TlYS2", "space_group": "R-3m", "property": "Seebeck coefficient against doping and temperature", "of": {"carriers": "holes"}, "method": {"name": "Boltzmann equation at a constant relaxation time, on r²SCAN's bands with spin–orbit coupling and without rVV10", "program": "The DFT code and BoltzTraP2 26.3.1", "known_error": "In our only tests with gaps over 1 eV in r²SCAN, on three oxides and TiCoSb, whose gaps reach 2.2 eV, it fell short of all 14 measured coefficients, typically by a third."}, "notes": ["BoltzTraP2 interpolated the bands from 164 k-points that symmetry leaves distinct, and misses further points near the edges by about 1 meV.", "Each mass is that of one parabolic band with as many holes and the same conductivity or Seebeck coefficient.", "The values without an axis are for grains of all orientations side by side.", "While one sign of carrier conducts, the coefficient depends on how the relaxation time changes with energy, and not on its length. The second set of values has scattering in proportion to the density of states, which in doped crystals missed measurements by more, nearly always falling short, and sometimes had the wrong sign.", "The highest power factor is sought among the dopings of 10¹⁷ to 10²¹ per cm³ that give the coefficient the carriers' own sign, and leave the Fermi level within 0.5 eV of the gap.", "Doping only moves the Fermi level in the static crystal's bands, which is crude at 10²¹ per cm³. Phonon drag and polarons are left out, and whether the crystal can be so doped or so heated isn't calculated.", "The remaining notes are on the crystal's structure and ground state.", "The gap in r²SCAN+rVV10 is typically 20 to 30% too narrow, by our tests.", "With spin–orbit coupling a gap in r²SCAN+rVV10 is usually too narrow, so it needn't be nearer the real one than the gap without."], "caution": "Some of these results are doubtful; see the notes after them.", "values": {"net_doping_per_cm3": [1e+18, 1e+19, 1e+20, 1e+21], "seebeck_coefficient_microvolt_per_K": {"300 K": [375, 188, 58, null], "600 K": [468, 274, 110, null], "900 K": [525, 330, 153, null]}, "seebeck_coefficient_with_scattering_by_density_of_states_microvolt_per_K": {"300 K": [323, 143, 30, null], "600 K": [412, 220, 64, null], "900 K": [465, 270, 96, null]}, "seebeck_coefficient_by_axis_microvolt_per_K": {"a": {"300 K": [377, 190, 61, null], "600 K": [472, 278, 115, null], "900 K": [533, 337, 161, null]}, "c": {"300 K": [374, 186, 56, null], "600 K": [465, 270, 106, null], "900 K": [520, 324, 146, null]}}, "conductivity_over_relaxation_time_1e18_per_ohm_m_s": {"300 K": [0.077, 0.76, 6.7, null], "600 K": [0.072, 0.71, 6.4, null], "900 K": [0.067, 0.66, 6.1, null]}, "conductivity_over_relaxation_time_by_axis_1e18_per_ohm_m_s": {"a": {"300 K": [0.047, 0.47, 4.3, null], "600 K": [0.045, 0.45, 4.2, null], "900 K": [0.043, 0.43, 4.1, null]}, "c": {"300 K": [0.14, 1.3, 11, null], "600 K": [0.13, 1.2, 11, null], "900 K": [0.11, 1.1, 10, null]}}, "undoped_seebeck_coefficient_microvolt_per_K": {"900 K": 396}, "undoped_seebeck_coefficient_with_scattering_by_density_of_states_microvolt_per_K": {"900 K": 888}, "undoped_seebeck_coefficient_by_axis_microvolt_per_K": {"a": {"900 K": 223}, "c": {"900 K": 556}}, "undoped_conductivity_over_relaxation_time_1e18_per_ohm_m_s": {"900 K": 0.00034}, "undoped_conductivity_over_relaxation_time_by_axis_1e18_per_ohm_m_s": {"a": {"900 K": 0.00024}, "c": {"900 K": 0.00053}}, "undoped_carriers_of_each_sign_per_cm3": {"900 K": 3700000000000000.0}, "fermi_level_below_the_valence_band_top_eV": {"300 K": [-0.05, 0.02, 0.18, null], "600 K": [-0.15, -0.03, 0.16, null], "900 K": [-0.28, -0.1, 0.14, null]}, "conductivity_mass_in_electron_masses": {"300 K": [0.36, 0.37, 0.42, null], "600 K": [0.39, 0.4, 0.44, null], "900 K": [0.42, 0.43, 0.46, null]}, "seebeck_mass_in_electron_masses": {"300 K": [0.4, 0.4, 0.42, null], "600 K": [0.41, 0.41, 0.43, null], "900 K": [0.43, 0.43, 0.45, null]}, "highest_power_factor_over_relaxation_time_1e10_W_per_m_K2_s": {"300 K": 2.9, "600 K": 7.9, "900 K": 14}, "doping_at_that_power_factor_per_cm3": {"300 K": 2e+19, "600 K": 7e+19, "900 K": 2e+20}, "seebeck_coefficient_at_that_power_factor_microvolt_per_K": {"300 K": 136, "600 K": 134, "900 K": 127}, "gap_of_these_bands_eV": 1.64}, "structure": {"cell": {"a": 3.994, "c": 22.37}, "sites": [["Tl", "3a", 0, 0, 0], ["Y", "3b", 0, 0, 0.5], ["S", "6c", 0, 0, 0.2334]], "relaxed_in": "r²SCAN+rVV10", "starting_structure": "a calculated one from the Materials Project"}, "ground_state": {"method": "r²SCAN+rVV10", "program": "dft", "energy_above_hull_meV_per_atom": 0, "magnetic_order": "none"}, "notes_on_the_results": {"notes": ["The bands have a gap of 1.64 eV, against a gap of 1.78 eV without spin–orbit coupling.", "Within 0.3 eV of their top, the valence bands have maxima at the zone-boundary point k = (0, 0, 1.5) (one valley). Here k is in the reciprocal axes of the conventional cell. Valleys with a barrier of under 15 meV between them count as one.", "The undoped values hang on the gap, and the coefficient above all on the assumption that electrons and holes have the same relaxation time. At 900 K they hold only for a perfect crystal, since a real one's defects can outnumber so few carriers. At 900 K the coefficient can be tens of μV/K off, since the sums count no state over 18 kT from the Fermi level. At 300 and 600 K the gap is too wide for the sums to give them.", "A null Seebeck coefficient at one doping is where the Fermi level would lie over 0.5 eV beyond the gap, which wasn't calculated.", "The remaining notes are on the crystal's structure and ground state.", "An estimate puts this formula's other structure higher. It rests on a stored DFT result in the DFT code's r²SCAN, shifted by a fit to the scale of the DFT code's r²SCAN+rVV10. Only the shift depends on a structure that a learned potential relaxed."]}, "run_times": {"this_property": ["r²SCAN single point, 2 runs (4 atoms): 3 s (100 k-points) and 6 s (400 k-points) on 4 vCPUs (AMD EPYC).", "r²SCAN single point with band energies, 3 runs (4 atoms, 100 k-points): from 5 s (bands at 19 k-points) to 7 s (bands at 80 k-points) on 4 vCPUs (AMD EPYC), summing to 18 s.", "r²SCAN+SOC single point with band energies, 2 runs (4 atoms, 100 k-points): 7 s (bands at 27 k-points) and 10 s (bands at 50 k-points) on 4 vCPUs (Intel Xeon).", "r²SCAN+SOC single point with band energies (4 atoms, 100 k-points, bands at 127 k-points): 8 s on 16 vCPUs (AMD EPYC).", "BoltzTraP2, band interpolation and Boltzmann transport (4 atoms, 5 bands, 164 irreducible k-points): 6 s on 4 vCPUs (AMD EPYC).", "BoltzTraP2, band interpolation and search for valleys (4 atoms, 5 bands, 164 irreducible k-points): 4 s on 4 vCPUs (AMD EPYC).", "Together these used 5.7 vCPU-minutes."]}}